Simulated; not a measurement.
{"formula": "PbPt(PO4)2", "space_group": "C2/m", "property": "Bader charges", "method": {"name": "r²SCAN, with Bader's analysis of the density", "program": "our DFT code", "known_error": "In our tests on over 100 crystals, our DFT code's and VASP's mean charges of an element differed by 0.01 e in the median, and by about 0.3 e at most, in perchlorates, where our DFT code's match a calculation with all the electrons."}, "notes": ["Sites are numbered by element in the order of the structure's list, and are given only where an element's atoms differ by 0.05 e or more.", "A Bader charge is not an oxidation state: in a salt it's usually smaller, and in an alloy it also counts how the atoms share the space.", "Our own script averages the atoms' charges, and gives any maximum of the density on a bond between two like atoms of a non-metal or metalloid to those atoms.", "The values leave out spin–orbit coupling.", "The remaining notes are on the crystal's structure and ground state.", "In our tests on compounds of Rh, Ir, Pd, Pt or Au with oxygen or a halogen, the gap in r²SCAN was typically 30 to 50% narrower than HSE06's, which may itself be too wide."], "values": {"mean_charges_e": {"Pb": 1.6, "Pt": 1.83, "P": 3.86, "O": -1.39}, "charges_of_unlike_sites_e": {"O1": -1.36, "O2": -1.52, "O3": -1.35}, "mean_basin_volumes_Å3": {"Pb": 21.9, "Pt": 12.0, "P": 2.9, "O": 14.3}}, "structure": {"cell": {"a": 7.927, "b": 5.197, "c": 7.542, "beta": 93.84}, "sites": [["Pb", "2a", 0, 0, 0], ["Pt", "2c", 0, 0, 0.5], ["P", "4i", 0.37, 0, 0.7076], ["O", "4i", 0.2486, 0, 0.5422], ["O", "4i", 0.305, 0, 0.8911], ["O", "8j", 0.0137, 0.2561, 0.3027]], "relaxed_in": "r²SCAN", "starting_structure": "a calculated one from the Open Quantum Materials Database"}, "ground_state": {"method": "r²SCAN", "program": "our DFT code", "energy_above_hull_meV_per_atom": 0, "magnetic_order": "none"}, "run_times": {"this_property": ["Our DFT code, r²SCAN single point with Bader charges (12 atoms, 256 k-points): 27 s on 4 vCPUs (Intel Xeon)."]}}